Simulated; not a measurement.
{"formula": "Hf5NbIn2", "space_group": "I4/mmm", "property": "orbital make-up of the electronic states", "method": {"name": "r²SCAN, with Löwdin's projections of the states", "program": "our DFT code", "known_error": "In our tests on 61 crystals, our DFT code and VASP agreed within 0.05 eV on a centre and 1 point on a share nine times in ten, but another choice of orbitals often changes a share by 10 to 60% of itself, and typically moves a centre by 0.1 eV, or by 0.3 for an early metal's d and 0.7 for a metal's p."}, "notes": ["Our DFT code projects the states on free atoms' orbitals, made orthogonal by Löwdin's method, and our own script averages over energy, so counts and shares are approximate.", "A shell's centre is the mean energy of the middle 80% of its filled states, over all its element's atoms, and its marks are the means around their 10% and 90% points. Its count includes its share of the bonds, so a formally empty shell has one too.", "Energies are from the Fermi level, and states are counted down to −17 eV. A shell may have gaps between its marks, so its centre is a mean and needn't be a level. Weight in a distant band can pull a mark far out, and the centre too.", "Densities of states are of both spins, and are converged to about 5%, except beside narrow peaks and in dips. Those at the Fermi level are averaged over about 0.1 eV, so beside a steep edge they take in its tail.", "The rest of the states lies in shells that aren't named, such as most elements' outer s, or in no orbital, as between the atoms. Most metals' empty p shells aren't projected on, so their neighbours' counts and shares take in part of that weight.", "These states are calculated without spin–orbit coupling, which would split Hf 5d and In 5p."], "values": {"filled_shells": {"Hf 5d": {"electrons_per_atom": 3.0, "centre_eV": -1.77, "lower_mark_eV": -3.9, "upper_mark_eV": -0.3}, "Nb 4d": {"electrons_per_atom": 4.2, "centre_eV": -1.87, "lower_mark_eV": -3.3, "upper_mark_eV": -0.6}, "In 5s": {"electrons_per_atom": 1.0, "centre_eV": -6.21, "lower_mark_eV": -8.8, "upper_mark_eV": -2.7}, "In 5p": {"electrons_per_atom": 2.4, "centre_eV": -3.04, "lower_mark_eV": -7.0, "upper_mark_eV": -0.6}}, "states_at_the_fermi_level_per_eV_per_atom": 0.71, "mean_states_per_eV_per_atom_in_ranges_from_the_fermi_level": {"−1.5 to 0 eV": 0.84, "−0.3 to 0 eV": 0.81, "0 to 0.3 eV": 0.82, "0 to 1.5 eV": 0.89}, "shares_at_the_fermi_level_percent": {"Hf 5d": 64, "Nb 4d": 13, "In 5p": 11, "In 5s": 2, "the rest": 10}, "states_at_the_fermi_level_per_eV_per_atom_of_its_element": {"Hf 5d": 0.73, "Nb 4d": 0.71, "In 5s": 0.048, "In 5p": 0.31}}, "structure": {"cell": {"a": 4.372, "c": 18.092}, "sites": [["Hf", "2a", 0, 0, 0], ["Hf", "8g", 0, 0.5, 0.1213], ["Nb", "2b", 0, 0, 0.5], ["In", "4e", 0, 0, 0.2499]], "relaxed_in": "r²SCAN", "starting_structure": "a calculated one from the Alexandria database"}, "ground_state": {"method": "r²SCAN", "program": "our DFT code", "energy_above_hull_meV_per_atom": 77, "magnetic_order": "none"}, "notes_on_the_results": {"notes": ["Within 1.5 eV of the Fermi level the density of states, per eV and atom and averaged over about 0.1 eV, is highest (1.11) at +0.85 eV. Within 1.5 eV of the Fermi level it is lowest (0.64) at −1.10 eV."]}, "run_times": {"this_property": ["Our DFT code, r²SCAN single point with density of states (8 atoms, 9×9×9 k-mesh, 16×16×16 k-mesh for the density of states): 46 s on 16 vCPUs (Intel Xeon)."]}}